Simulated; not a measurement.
{"material": "amorphous P₀.₉La₀.₁O₂.₄ on GaN", "family": "amorphous insulators on GaN and silicon carbide", "design": {"channel": "GaN", "host": "P", "guest": "La", "share": 0.1, "nitrogen": 0}, "what": "one periodic stack of amorphous P₀.₉La₀.₁O₂.₄ and GaN(0001), with two interfaces", "formula": "Ga120La3H18N120O86P29", "method": "Quenched from the melt with the learned potential PET-MAD, and partly relaxed in r²SCAN with the channel's inner planes held. The barriers use this stack's line-up, HSE06 edges for the channel, and dielectric-dependent PBE0 edges for the vibrating glass. The channel is two mirrored halves, whose backs are capped with hydrogen and face each other across a gap.", "check_against_measurements": {"summary": "Barriers for holes were compared with 18 photoemission values from three groups, mostly of simple oxides on GaN. A change of insulator within one group's values was 0.63 eV off, against 1.03 eV for predicting no change, but among the metal oxides alone it was hardly better than predicting no change. Barriers for electrons failed the same check (1.6 eV off, no better than no change), and oxynitrides, the interface's own dipole and the other properties are unchecked.", "properties": {"barrier for holes": {"bar": "missed, with an error in a change of 0.63 eV, where 0.5 was allowed and predicting no change gives 1.03", "least_change_taken_as_resolved": "0.65 eV"}}, "failed": {"barrier for electrons": "an error in a change of 1.63 eV, against a bar of 0.50 and 1.60 for predicting no change"}}, "known_limit": "Against 12 measured cases on GaN and SiC, ten of this method's conduction edges were within about 0.8 eV, as often high as low. MgO's was about 3 eV too low, and that of an oxide of Al and Ti 1.5 eV too high. So a change in the barrier for electrons between insulators was no better than predicting none.", "caveats": ["By our own rule, a cell is partly crystallised if its cations' strongest Bragg peak is over half a perfect crystal's. Glassy ones have 0.15 to 0.4 of it, and some lie between.", "The hybrid's gaps of these glasses can miss those of real films by about 2 eV either way. Silica's is 9.9 eV against a measured 8.9 (Afanas'ev and Stesmans, 2000), and MgO's barriers on GaN are 2.3 eV for holes and 0.1 for electrons, against a measured 1.2 and 2.8 (Supardan and colleagues, 2019)."], "quench_ps": 13.8, "partly_crystallised": false, "strongest_bragg_peak_of_the_cations": 0.203, "barriers_ev": {"electrons": 5.017, "holes": 0.45}, "r2scan_gap_at_one_k_point_ev": 1.022, "largest_force_left_ev_angstrom": 0.214, "structure_from_learned_potential": {"lattice_angstrom": [[9.567, 5.524, 0.0], [-9.567, 5.524, 0.0], [0.0, 0.0, 47.711]], "sites_fractional": [["Ga", 0.998, 0.4973, 0.5877], ["Ga", 0.1667, 0.8323, 0.5873], ["Ga", 0.0011, 0.9987, 0.5872], ["Ga", 0.1668, 0.3309, 0.5863], ["Ga", 0.333, 0.6648, 0.5866], ["Ga", 0.3372, 0.1667, 0.5882], ["Ga", 0.4982, 0.4981, 0.5857], ["Ga", 0.668, 0.829, 0.5873], ["Ga", 0.4985, 0.9928, 0.5876], ["Ga", 0.6636, 0.3296, 0.586], ["Ga", 0.8345, 0.6592, 0.5897], ["Ga", 0.8354, 0.1646, 0.5879], ["N", 0.1652, 0.6649, 0.5746], ["N", 0.335, 0.9987, 0.5747], ["N", 0.1703, 0.164, 0.5742], ["N", 0.33, 0.4985, 0.5736], ["N", 0.5019, 0.8293, 0.5739], ["N", 0.4988, 0.3324, 0.5733], ["N", 0.6705, 0.6631, 0.575], ["N", 0.8328, 0.9968, 0.5743], ["N", 0.6662, 0.1608, 0.5755], ["N", 0.8314, 0.4952, 0.5741], ["N", 0.9973, 0.8296, 0.5754], ["N", 0.9992, 0.3326, 0.5741], ["Ga", 0.1662, 0.6663, 0.5336], ["Ga", 0.3337, 0.0002, 0.5337], ["Ga", 0.1676, 0.1662, 0.5335], ["Ga", 0.3325, 0.4998, 0.5329], ["Ga", 0.5006, 0.833, 0.5333], ["Ga", 0.4994, 0.3329, 0.533], ["Ga", 0.6681, 0.6664, 0.5338], ["Ga", 0.8332, 0.9997, 0.5335], ["Ga", 0.6669, 0.1655, 0.5338], ["Ga", 0.8333, 0.4999, 0.5335], ["Ga", 0.9991, 0.8326, 0.534], ["Ga", 0.9997, 0.3335, 0.5334], ["N", 0.0, 0.5, 0.5202], ["N", 0.1667, 0.8333, 0.5202], ["N", 0.0, 0.0, 0.5202], ["N", 0.1667, 0.3333, 0.5202], ["N", 0.3333, 0.6667, 0.5202], ["N", 0.3333, 0.1667, 0.5202], ["N", 0.5, 0.5, 0.5202], ["N", 0.6667, 0.8333, 0.5202], ["N", 0.5, 0.0, 0.5202], ["N", 0.6667, 0.3333, 0.5202], ["N", 0.8333, 0.6667, 0.5202], ["N", 0.8333, 0.1667, 0.5202], ["Ga", 0.0, 0.5, 0.4792], ["Ga", 0.1667, 0.8333, 0.4792], ["Ga", 0.0, 0.0, 0.4792], ["Ga", 0.1667, 0.3333, 0.4792], ["Ga", 0.3333, 0.6667, 0.4792], ["Ga", 0.3333, 0.1667, 0.4792], ["Ga", 0.5, 0.5, 0.4792], ["Ga", 0.6667, 0.8333, 0.4792], ["Ga", 0.5, 0.0, 0.4792], ["Ga", 0.6667, 0.3333, 0.4792], ["Ga", 0.8333, 0.6667, 0.4792], ["Ga", 0.8333, 0.1667, 0.4792], ["N", 0.1667, 0.6667, 0.4658], ["N", 0.3333, 1.0, 0.4658], ["N", 0.1667, 0.1667, 0.4658], ["N", 0.3333, 0.5, 0.4658], ["N", 0.5, 0.8333, 0.4658], ["N", 0.5, 0.3333, 0.4658], ["N", 0.6667, 0.6667, 0.4658], ["N", 0.8333, 1.0, 0.4658], ["N", 0.6667, 0.1667, 0.4658], ["N", 0.8333, 0.5, 0.4658], ["N", 0.0, 0.8333, 0.4658], ["N", 1.0, 0.3333, 0.4658], ["Ga", 0.1667, 0.6667, 0.4248], ["Ga", 0.3333, 1.0, 0.4248], ["Ga", 0.1667, 0.1667, 0.4248], ["Ga", 0.3333, 0.5, 0.4248], ["Ga", 0.5, 0.8333, 0.4248], ["Ga", 0.5, 0.3333, 0.4248], ["Ga", 0.6667, 0.6667, 0.4248], ["Ga", 0.8333, 1.0, 0.4248], ["Ga", 0.6667, 0.1667, 0.4248], ["Ga", 0.8333, 0.5, 0.4248], ["Ga", 0.0, 0.8333, 0.4248], ["Ga", 1.0, 0.3333, 0.4248], ["N", 0.0, 0.5, 0.4114], ["N", 0.1667, 0.8333, 0.4114], ["N", 0.0, 0.0, 0.4114], ["N", 0.1667, 0.3333, 0.4114], ["N", 0.3333, 0.6667, 0.4114], ["N", 0.3333, 0.1667, 0.4114], ["N", 0.5, 0.5, 0.4114], ["N", 0.6667, 0.8333, 0.4114], ["N", 0.5, 0.0, 0.4114], ["N", 0.6667, 0.3333, 0.4114], ["N", 0.8333, 0.6667, 0.4114], ["N", 0.8333, 0.1667, 0.4114], ["Ga", 0.0, 0.5, 0.3703], ["Ga", 0.1667, 0.8333, 0.3703], ["Ga", 0.0, 0.0, 0.3703], ["Ga", 0.1667, 0.3333, 0.3703], ["Ga", 0.3333, 0.6667, 0.3703], ["Ga", 0.3333, 0.1667, 0.3703], ["Ga", 0.5, 0.5, 0.3703], ["Ga", 0.6667, 0.8333, 0.3703], ["Ga", 0.5, 0.0, 0.3703], ["Ga", 0.6667, 0.3333, 0.3703], ["Ga", 0.8333, 0.6667, 0.3703], ["Ga", 0.8333, 0.1667, 0.3703], ["N", 0.1667, 0.6667, 0.3569], ["N", 0.3333, 1.0, 0.3569], ["N", 0.1667, 0.1667, 0.3569], ["N", 0.3333, 0.5, 0.3569], ["N", 0.5, 0.8333, 0.3569], ["N", 0.5, 0.3333, 0.3569], ["N", 0.6667, 0.6667, 0.3569], ["N", 0.8333, 1.0, 0.3569], ["N", 0.6667, 0.1667, 0.3569], ["N", 0.8333, 0.5, 0.3569], ["N", 0.0, 0.8333, 0.3569], ["N", 1.0, 0.3333, 0.3569], ["H", 0.3333, 1.0, 0.3355], ["H", 0.1667, 0.1667, 0.3355], ["H", 0.3333, 0.5, 0.3355], ["H", 0.5, 0.8333, 0.3355], ["H", 0.6667, 0.6667, 0.3355], ["H", 0.6667, 0.1667, 0.3355], ["H", 0.8333, 0.5, 0.3355], ["H", 0.0, 0.8333, 0.3355], ["H", 1.0, 0.3333, 0.3355], ["Ga", 0.0024, 0.5021, 0.0012], ["Ga", 0.168, 0.832, 0.0019], ["Ga", 0.0028, 0.0005, 0.9982], ["Ga", 0.1695, 0.3332, 0.0042], ["Ga", 0.331, 0.6652, 0.0015], ["Ga", 0.342, 0.1636, 0.9985], ["Ga", 0.4993, 0.4951, 0.0021], ["Ga", 0.6659, 0.8294, 0.0008], ["Ga", 0.5028, 0.9977, 0.0029], ["Ga", 0.6656, 0.3278, 0.9996], ["Ga", 0.8284, 0.6653, 0.9986], ["Ga", 0.8378, 0.1696, 0.9993], ["N", 0.1664, 0.666, 0.0157], ["N", 0.3337, 0.9971, 0.0144], ["N", 0.1716, 0.1625, 0.0123], ["N", 0.3366, 0.5023, 0.0147], ["N", 0.5004, 0.8295, 0.0137], ["N", 0.5013, 0.329, 0.0142], ["N", 0.665, 0.6633, 0.0142], ["N", 0.8358, 0.0001, 0.0118], ["N", 0.6733, 0.1667, 0.0144], ["N", 0.8313, 0.4991, 0.0117], ["N", 0.9977, 0.8318, 0.0119], ["N", 0.002, 0.3351, 0.0141], ["Ga", 0.1667, 0.6666, 0.0555], ["Ga", 0.3332, 0.0, 0.0549], ["Ga", 0.1677, 0.1647, 0.0541], ["Ga", 0.3346, 0.5013, 0.0553], ["Ga", 0.5001, 0.8326, 0.0548], ["Ga", 0.5, 0.332, 0.0546], ["Ga", 0.6667, 0.6661, 0.0548], ["Ga", 0.834, 0.0005, 0.0538], ["Ga", 0.6684, 0.1675, 0.0548], ["Ga", 0.8325, 0.5, 0.0538], ["Ga", 0.9992, 0.833, 0.0538], ["Ga", 0.9995, 0.3336, 0.0549], ["N", 0.0, 0.5, 0.0679], ["N", 0.1667, 0.8333, 0.0679], ["N", 0.0, 0.0, 0.0679], ["N", 0.1667, 0.3333, 0.0679], ["N", 0.3333, 0.6667, 0.0679], ["N", 0.3333, 0.1667, 0.0679], ["N", 0.5, 0.5, 0.0679], ["N", 0.6667, 0.8333, 0.0679], ["N", 0.5, 0.0, 0.0679], ["N", 0.6667, 0.3333, 0.0679], ["N", 0.8333, 0.6667, 0.0679], ["N", 0.8333, 0.1667, 0.0679], ["Ga", 0.0, 0.5, 0.1089], ["Ga", 0.1667, 0.8333, 0.1089], ["Ga", 0.0, 0.0, 0.1089], ["Ga", 0.1667, 0.3333, 0.1089], ["Ga", 0.3333, 0.6667, 0.1089], ["Ga", 0.3333, 0.1667, 0.1089], ["Ga", 0.5, 0.5, 0.1089], ["Ga", 0.6667, 0.8333, 0.1089], ["Ga", 0.5, 0.0, 0.1089], ["Ga", 0.6667, 0.3333, 0.1089], ["Ga", 0.8333, 0.6667, 0.1089], ["Ga", 0.8333, 0.1667, 0.1089], ["N", 0.1667, 0.6667, 0.1223], ["N", 0.3333, 1.0, 0.1223], ["N", 0.1667, 0.1667, 0.1223], ["N", 0.3333, 0.5, 0.1223], ["N", 0.5, 0.8333, 0.1223], ["N", 0.5, 0.3333, 0.1223], ["N", 0.6667, 0.6667, 0.1223], ["N", 0.8333, 1.0, 0.1223], ["N", 0.6667, 0.1667, 0.1223], ["N", 0.8333, 0.5, 0.1223], ["N", 0.0, 0.8333, 0.1223], ["N", 1.0, 0.3333, 0.1223], ["Ga", 0.1667, 0.6667, 0.1633], ["Ga", 0.3333, 1.0, 0.1633], ["Ga", 0.1667, 0.1667, 0.1633], ["Ga", 0.3333, 0.5, 0.1633], ["Ga", 0.5, 0.8333, 0.1633], ["Ga", 0.5, 0.3333, 0.1633], ["Ga", 0.6667, 0.6667, 0.1633], ["Ga", 0.8333, 1.0, 0.1633], ["Ga", 0.6667, 0.1667, 0.1633], ["Ga", 0.8333, 0.5, 0.1633], ["Ga", 0.0, 0.8333, 0.1633], ["Ga", 1.0, 0.3333, 0.1633], ["N", 0.0, 0.5, 0.1767], ["N", 0.1667, 0.8333, 0.1767], ["N", 0.0, 0.0, 0.1767], ["N", 0.1667, 0.3333, 0.1767], ["N", 0.3333, 0.6667, 0.1767], ["N", 0.3333, 0.1667, 0.1767], ["N", 0.5, 0.5, 0.1767], ["N", 0.6667, 0.8333, 0.1767], ["N", 0.5, 0.0, 0.1767], ["N", 0.6667, 0.3333, 0.1767], ["N", 0.8333, 0.6667, 0.1767], ["N", 0.8333, 0.1667, 0.1767], ["Ga", 0.0, 0.5, 0.2177], ["Ga", 0.1667, 0.8333, 0.2177], ["Ga", 0.0, 0.0, 0.2177], ["Ga", 0.1667, 0.3333, 0.2177], ["Ga", 0.3333, 0.6667, 0.2177], ["Ga", 0.3333, 0.1667, 0.2177], ["Ga", 0.5, 0.5, 0.2177], ["Ga", 0.6667, 0.8333, 0.2177], ["Ga", 0.5, 0.0, 0.2177], ["Ga", 0.6667, 0.3333, 0.2177], ["Ga", 0.8333, 0.6667, 0.2177], ["Ga", 0.8333, 0.1667, 0.2177], ["N", 0.1667, 0.6667, 0.2312], ["N", 0.3333, 1.0, 0.2312], ["N", 0.1667, 0.1667, 0.2312], ["N", 0.3333, 0.5, 0.2312], ["N", 0.5, 0.8333, 0.2312], ["N", 0.5, 0.3333, 0.2312], ["N", 0.6667, 0.6667, 0.2312], ["N", 0.8333, 1.0, 0.2312], ["N", 0.6667, 0.1667, 0.2312], ["N", 0.8333, 0.5, 0.2312], ["N", 0.0, 0.8333, 0.2312], ["N", 1.0, 0.3333, 0.2312], ["H", 0.3333, 1.0, 0.2525], ["H", 0.1667, 0.1667, 0.2525], ["H", 0.3333, 0.5, 0.2525], ["H", 0.5, 0.8333, 0.2525], ["H", 0.6667, 0.6667, 0.2525], ["H", 0.6667, 0.1667, 0.2525], ["H", 0.8333, 0.5, 0.2525], ["H", 0.0, 0.8333, 0.2525], ["H", 1.0, 0.3333, 0.2525], ["O", 0.8827, 0.9655, 0.7993], ["O", 0.0534, 0.9236, 0.8413], ["O", 0.7648, 0.8819, 0.6755], ["P", 0.9134, 0.5603, 0.646], ["La", 0.8699, 0.793, 0.873], ["P", 0.2042, 0.3371, 0.9359], ["O", 0.8173, 0.1635, 0.6923], ["O", 0.2751, 0.2388, 0.7478], ["P", 0.5102, 0.2538, 0.6436], ["O", 0.1349, 0.2988, 0.6242], ["O", 0.8643, 0.6272, 0.8401], ["O", 0.9871, 0.4281, 0.8395], ["P", 0.163, 0.8376, 0.657], ["P", 0.5023, 0.9306, 0.7405], ["O", 0.1974, 0.094, 0.8021], ["O", 0.1667, 0.5458, 0.734], ["O", 0.8707, 0.1623, 0.6263], ["P", 0.2092, 0.6999, 0.742], ["O", 0.7073, 0.4472, 0.8021], ["O", 0.5263, 0.02, 0.9652], ["O", 0.6552, 0.8024, 0.9626], ["O", 0.0122, 0.0014, 0.9587], ["O", 0.5124, 0.8091, 0.6639], ["O", 0.4891, 0.2113, 0.7364], ["P", 0.1712, 0.9769, 0.8209], ["O", 0.5199, 0.3858, 0.6596], ["O", 0.3434, 0.4463, 0.9231], ["P", 0.4587, 0.4875, 0.6542], ["P", 0.9589, 0.1809, 0.696], ["P", 0.0068, 0.1663, 0.6351], ["O", 0.039, 0.6835, 0.6634], ["O", 0.1682, 0.8546, 0.6251], ["O", 0.8219, 0.4582, 0.6675], ["O", 0.2069, 0.3484, 0.9669], ["O", 0.4864, 0.4499, 0.9647], ["O", 0.8249, 0.7138, 0.7946], ["P", 0.5203, 0.1433, 0.9512], ["P", 0.1208, 0.6954, 0.8913], ["P", 0.7733, 0.8173, 0.805], ["O", 0.9822, 0.0923, 0.7161], ["O", 0.4753, 0.4141, 0.7152], ["O", 0.7997, 0.8259, 0.9195], ["P", 0.6891, 0.8051, 0.7502], ["O", 0.3042, 0.9911, 0.8368], ["La", 0.6885, 0.2758, 0.7042], ["O", 0.7195, 0.7849, 0.8342], ["O", 0.1642, 0.9445, 0.6747], ["O", 0.0832, 0.3538, 0.9244], ["O", 0.1616, 0.6021, 0.8749], ["O", 0.8988, 0.3915, 0.7335], ["O", 0.3667, 0.7741, 0.7336], ["O", 0.6664, 0.8086, 0.6256], ["O", 0.3313, 0.4518, 0.6694], ["O", 0.9838, 0.5026, 0.6262], ["O", 0.9744, 0.6644, 0.8918], ["O", 0.165, 0.6713, 0.9211], ["O", 0.0259, 0.1743, 0.6673], ["P", 0.3259, 0.0043, 0.8703], ["O", 0.1459, 0.8535, 0.7984], ["O", 0.4202, 0.855, 0.9154], ["O", 0.0295, 0.5426, 0.9629], ["O", 0.3359, 0.6876, 0.6253], ["O", 0.172, 0.8072, 0.9633], ["O", 0.5301, 0.1204, 0.9197], ["O", 0.3062, 0.1129, 0.8825], ["P", 0.424, 0.2981, 0.7413], ["O", 0.384, 0.1401, 0.961], ["P", 0.9155, 0.2307, 0.9302], ["P", 0.6489, 0.792, 0.6574], ["O", 0.0479, 0.9603, 0.9063], ["O", 0.5185, 0.3603, 0.917], ["O", 0.6719, 0.0119, 0.8967], ["O", 0.528, 0.4317, 0.7613], ["O", 0.967, 0.6007, 0.7936], ["P", 0.5306, 0.9841, 0.9026], ["O", 0.0494, 0.3101, 0.7581], ["O", 0.591, 0.632, 0.6649], ["O", 0.4688, 0.0112, 0.8728], ["O", 0.8324, 0.276, 0.9153], ["O", 0.2923, 0.6608, 0.9632], ["P", 0.0341, 0.0466, 0.928], ["O", 0.4822, 0.9526, 0.6262], ["O", 0.4917, 0.9662, 0.7695], ["O", 0.6371, 0.3117, 0.6239], ["O", 0.5335, 0.0205, 0.7155], ["O", 0.0061, 0.0335, 0.6255], ["O", 0.6456, 0.2829, 0.9617], ["O", 0.1239, 0.7583, 0.733], ["O", 0.2143, 0.8496, 0.8816], ["P", 0.1359, 0.5235, 0.8439], ["O", 0.6478, 0.7778, 0.7823], ["O", 0.59, 0.6152, 0.9258], ["O", 0.0626, 0.3411, 0.7052], ["O", 0.2997, 0.8202, 0.664], ["O", 0.5964, 0.6569, 0.7357], ["P", 0.8237, 0.5807, 0.8104], ["O", 0.1822, 0.1921, 0.9274], ["P", 0.1661, 0.6726, 0.9533], ["P", 0.4077, 0.8185, 0.6433], ["P", 0.6054, 0.5202, 0.7339], ["O", 0.1747, 0.6813, 0.827], ["O", 0.2109, 0.6881, 0.7762], ["P", 0.1215, 0.7029, 0.7995], ["O", 0.459, 0.5012, 0.6224], ["O", 0.8392, 0.8642, 0.7457], ["O", 0.2557, 0.5049, 0.8391], ["O", 0.7378, 0.5307, 0.7256], ["O", 0.7896, 0.6727, 0.9605], ["O", 0.5234, 0.1701, 0.6666], ["O", 0.6256, 0.8875, 0.7376], ["La", 0.0443, 0.0918, 0.7628], ["P", 0.7166, 0.7363, 0.9431], ["O", 0.9304, 0.1008, 0.919], ["P", 0.4928, 0.4567, 0.9327], ["P", 0.0332, 0.3911, 0.7347], ["O", 0.8988, 0.2047, 0.962], ["O", 0.8472, 0.6304, 0.6281], ["O", 0.3733, 0.183, 0.6267]]}, "structure_after_r2scan": {"lattice_angstrom": [[9.567, 5.524, 0.0], [-9.567, 5.524, 0.0], [0.0, 0.0, 47.711]], "sites_fractional": [["Ga", 0.9979, 0.5008, 0.5883], ["Ga", 0.1669, 0.8357, 0.5874], ["Ga", 0.0013, 0.002, 0.5882], ["Ga", 0.1667, 0.3334, 0.5869], ["Ga", 0.3335, 0.6683, 0.5872], ["Ga", 0.3373, 0.1695, 0.5884], ["Ga", 0.4988, 0.5006, 0.5857], ["Ga", 0.6682, 0.8321, 0.5875], ["Ga", 0.4987, 0.9957, 0.5877], ["Ga", 0.663, 0.3342, 0.5866], ["Ga", 0.8352, 0.6634, 0.5894], ["Ga", 0.8359, 0.1675, 0.5885], ["N", 0.1655, 0.6678, 0.5748], ["N", 0.3357, 0.0019, 0.5746], ["N", 0.1702, 0.1666, 0.5745], ["N", 0.3299, 0.5013, 0.5739], ["N", 0.5022, 0.8321, 0.5739], ["N", 0.4979, 0.3347, 0.573], ["N", 0.6706, 0.6663, 0.575], ["N", 0.8333, 0.0001, 0.5745], ["N", 0.6667, 0.1653, 0.5761], ["N", 0.8316, 0.4982, 0.5741], ["N", 0.9982, 0.8339, 0.5753], ["N", 0.9993, 0.3358, 0.5745], ["Ga", 0.1662, 0.6666, 0.5338], ["Ga", 0.3337, 0.0007, 0.5338], ["Ga", 0.1676, 0.1665, 0.5338], ["Ga", 0.3322, 0.5001, 0.5333], ["Ga", 0.5005, 0.8332, 0.5334], ["Ga", 0.4992, 0.3331, 0.533], ["Ga", 0.6681, 0.6669, 0.5339], ["Ga", 0.8334, 0.0001, 0.5338], ["Ga", 0.667, 0.1663, 0.5342], ["Ga", 0.8333, 0.5002, 0.5337], ["Ga", 0.9992, 0.8334, 0.5341], ["Ga", 0.9997, 0.334, 0.5338], ["N", 0.0, 0.5, 0.5202], ["N", 0.1667, 0.8333, 0.5202], ["N", 0.0, 0.0, 0.5202], ["N", 0.1667, 0.3333, 0.5202], ["N", 0.3333, 0.6667, 0.5202], ["N", 0.3333, 0.1667, 0.5202], ["N", 0.5, 0.5, 0.5202], ["N", 0.6667, 0.8333, 0.5202], ["N", 0.5, 0.0, 0.5202], ["N", 0.6667, 0.3333, 0.5202], ["N", 0.8333, 0.6667, 0.5202], ["N", 0.8333, 0.1667, 0.5202], ["Ga", 0.0, 0.5, 0.4792], ["Ga", 0.1667, 0.8333, 0.4792], ["Ga", 0.0, 0.0, 0.4792], ["Ga", 0.1667, 0.3333, 0.4792], ["Ga", 0.3333, 0.6667, 0.4792], ["Ga", 0.3333, 0.1667, 0.4792], ["Ga", 0.5, 0.5, 0.4792], ["Ga", 0.6667, 0.8333, 0.4792], ["Ga", 0.5, 0.0, 0.4792], ["Ga", 0.6667, 0.3333, 0.4792], ["Ga", 0.8333, 0.6667, 0.4792], ["Ga", 0.8333, 0.1667, 0.4792], ["N", 0.1667, 0.6667, 0.4658], ["N", 0.3333, 1.0, 0.4658], ["N", 0.1667, 0.1667, 0.4658], ["N", 0.3333, 0.5, 0.4658], ["N", 0.5, 0.8333, 0.4658], ["N", 0.5, 0.3333, 0.4658], ["N", 0.6667, 0.6667, 0.4658], ["N", 0.8333, 1.0, 0.4658], ["N", 0.6667, 0.1667, 0.4658], ["N", 0.8333, 0.5, 0.4658], ["N", 0.0, 0.8333, 0.4658], ["N", 1.0, 0.3333, 0.4658], ["Ga", 0.1667, 0.6667, 0.4248], ["Ga", 0.3333, 1.0, 0.4248], ["Ga", 0.1667, 0.1667, 0.4248], ["Ga", 0.3333, 0.5, 0.4248], ["Ga", 0.5, 0.8333, 0.4248], ["Ga", 0.5, 0.3333, 0.4248], ["Ga", 0.6667, 0.6667, 0.4248], ["Ga", 0.8333, 1.0, 0.4248], ["Ga", 0.6667, 0.1667, 0.4248], ["Ga", 0.8333, 0.5, 0.4248], ["Ga", 0.0, 0.8333, 0.4248], ["Ga", 1.0, 0.3333, 0.4248], ["N", 0.0, 0.5, 0.4114], ["N", 0.1667, 0.8333, 0.4114], ["N", 0.0, 0.0, 0.4114], ["N", 0.1667, 0.3333, 0.4114], ["N", 0.3333, 0.6667, 0.4114], ["N", 0.3333, 0.1667, 0.4114], ["N", 0.5, 0.5, 0.4114], ["N", 0.6667, 0.8333, 0.4114], ["N", 0.5, 0.0, 0.4114], ["N", 0.6667, 0.3333, 0.4114], ["N", 0.8333, 0.6667, 0.4114], ["N", 0.8333, 0.1667, 0.4114], ["Ga", 0.0, 0.5, 0.3703], ["Ga", 0.1667, 0.8333, 0.3703], ["Ga", 0.0, 0.0, 0.3703], ["Ga", 0.1667, 0.3333, 0.3703], ["Ga", 0.3333, 0.6667, 0.3703], ["Ga", 0.3333, 0.1667, 0.3703], ["Ga", 0.5, 0.5, 0.3703], ["Ga", 0.6667, 0.8333, 0.3703], ["Ga", 0.5, 0.0, 0.3703], ["Ga", 0.6667, 0.3333, 0.3703], ["Ga", 0.8333, 0.6667, 0.3703], ["Ga", 0.8333, 0.1667, 0.3703], ["N", 0.1667, 0.6667, 0.3569], ["N", 0.3333, 1.0, 0.3569], ["N", 0.1667, 0.1667, 0.3569], ["N", 0.3333, 0.5, 0.3569], ["N", 0.5, 0.8333, 0.3569], ["N", 0.5, 0.3333, 0.3569], ["N", 0.6667, 0.6667, 0.3569], ["N", 0.8333, 1.0, 0.3569], ["N", 0.6667, 0.1667, 0.3569], ["N", 0.8333, 0.5, 0.3569], ["N", 0.0, 0.8333, 0.3569], ["N", 1.0, 0.3333, 0.3569], ["H", 0.3333, 1.0, 0.3355], ["H", 0.1667, 0.1667, 0.3355], ["H", 0.3333, 0.5, 0.3355], ["H", 0.5, 0.8333, 0.3355], ["H", 0.6667, 0.6667, 0.3355], ["H", 0.6667, 0.1667, 0.3355], ["H", 0.8333, 0.5, 0.3355], ["H", 0.0, 0.8333, 0.3355], ["H", 1.0, 0.3333, 0.3355], ["Ga", 0.0032, 0.503, 0.0003], ["Ga", 0.1672, 0.8315, 0.9998], ["Ga", 0.0014, 0.002, 0.998], ["Ga", 0.1689, 0.3347, 0.0037], ["Ga", 0.3311, 0.6664, 0.0011], ["Ga", 0.3421, 0.1662, 0.9982], ["Ga", 0.4972, 0.494, 0.0012], ["Ga", 0.6686, 0.8354, 0.0014], ["Ga", 0.503, 0.0008, 0.0023], ["Ga", 0.6666, 0.3312, 0.9999], ["Ga", 0.8262, 0.667, 0.9981], ["Ga", 0.8372, 0.1717, 0.9994], ["N", 0.1666, 0.6678, 0.0151], ["N", 0.3319, 0.997, 0.0137], ["N", 0.1717, 0.1647, 0.012], ["N", 0.3361, 0.5032, 0.0144], ["N", 0.5004, 0.8322, 0.0135], ["N", 0.5014, 0.3307, 0.0144], ["N", 0.6622, 0.6645, 0.0139], ["N", 0.8382, 0.0049, 0.0129], ["N", 0.6733, 0.1694, 0.0146], ["N", 0.8331, 0.5026, 0.0114], ["N", 0.9977, 0.8327, 0.0113], ["N", 0.0019, 0.3367, 0.0142], ["Ga", 0.1666, 0.667, 0.055], ["Ga", 0.3326, 0.9996, 0.0543], ["Ga", 0.1678, 0.1652, 0.0538], ["Ga", 0.3346, 0.5014, 0.055], ["Ga", 0.4998, 0.833, 0.0546], ["Ga", 0.5, 0.3323, 0.0546], ["Ga", 0.666, 0.666, 0.0545], ["Ga", 0.8348, 0.0017, 0.054], ["Ga", 0.6684, 0.1677, 0.0547], ["Ga", 0.833, 0.5005, 0.0535], ["Ga", 0.9995, 0.833, 0.0533], ["Ga", 0.9993, 0.3339, 0.0547], ["N", 0.0, 0.5, 0.0679], ["N", 0.1667, 0.8333, 0.0679], ["N", 0.0, 0.0, 0.0679], ["N", 0.1667, 0.3333, 0.0679], ["N", 0.3333, 0.6667, 0.0679], ["N", 0.3333, 0.1667, 0.0679], ["N", 0.5, 0.5, 0.0679], ["N", 0.6667, 0.8333, 0.0679], ["N", 0.5, 0.0, 0.0679], ["N", 0.6667, 0.3333, 0.0679], ["N", 0.8333, 0.6667, 0.0679], ["N", 0.8333, 0.1667, 0.0679], ["Ga", 0.0, 0.5, 0.1089], ["Ga", 0.1667, 0.8333, 0.1089], ["Ga", 0.0, 0.0, 0.1089], ["Ga", 0.1667, 0.3333, 0.1089], ["Ga", 0.3333, 0.6667, 0.1089], ["Ga", 0.3333, 0.1667, 0.1089], ["Ga", 0.5, 0.5, 0.1089], ["Ga", 0.6667, 0.8333, 0.1089], ["Ga", 0.5, 0.0, 0.1089], ["Ga", 0.6667, 0.3333, 0.1089], ["Ga", 0.8333, 0.6667, 0.1089], ["Ga", 0.8333, 0.1667, 0.1089], ["N", 0.1667, 0.6667, 0.1223], ["N", 0.3333, 1.0, 0.1223], ["N", 0.1667, 0.1667, 0.1223], ["N", 0.3333, 0.5, 0.1223], ["N", 0.5, 0.8333, 0.1223], ["N", 0.5, 0.3333, 0.1223], ["N", 0.6667, 0.6667, 0.1223], ["N", 0.8333, 1.0, 0.1223], ["N", 0.6667, 0.1667, 0.1223], ["N", 0.8333, 0.5, 0.1223], ["N", 0.0, 0.8333, 0.1223], ["N", 1.0, 0.3333, 0.1223], ["Ga", 0.1667, 0.6667, 0.1633], ["Ga", 0.3333, 1.0, 0.1633], ["Ga", 0.1667, 0.1667, 0.1633], ["Ga", 0.3333, 0.5, 0.1633], ["Ga", 0.5, 0.8333, 0.1633], ["Ga", 0.5, 0.3333, 0.1633], ["Ga", 0.6667, 0.6667, 0.1633], ["Ga", 0.8333, 1.0, 0.1633], ["Ga", 0.6667, 0.1667, 0.1633], ["Ga", 0.8333, 0.5, 0.1633], ["Ga", 0.0, 0.8333, 0.1633], ["Ga", 1.0, 0.3333, 0.1633], ["N", 0.0, 0.5, 0.1767], ["N", 0.1667, 0.8333, 0.1767], ["N", 0.0, 0.0, 0.1767], ["N", 0.1667, 0.3333, 0.1767], ["N", 0.3333, 0.6667, 0.1767], ["N", 0.3333, 0.1667, 0.1767], ["N", 0.5, 0.5, 0.1767], ["N", 0.6667, 0.8333, 0.1767], ["N", 0.5, 0.0, 0.1767], ["N", 0.6667, 0.3333, 0.1767], ["N", 0.8333, 0.6667, 0.1767], ["N", 0.8333, 0.1667, 0.1767], ["Ga", 0.0, 0.5, 0.2177], ["Ga", 0.1667, 0.8333, 0.2177], ["Ga", 0.0, 0.0, 0.2177], ["Ga", 0.1667, 0.3333, 0.2177], ["Ga", 0.3333, 0.6667, 0.2177], ["Ga", 0.3333, 0.1667, 0.2177], ["Ga", 0.5, 0.5, 0.2177], ["Ga", 0.6667, 0.8333, 0.2177], ["Ga", 0.5, 0.0, 0.2177], ["Ga", 0.6667, 0.3333, 0.2177], ["Ga", 0.8333, 0.6667, 0.2177], ["Ga", 0.8333, 0.1667, 0.2177], ["N", 0.1667, 0.6667, 0.2312], ["N", 0.3333, 1.0, 0.2312], ["N", 0.1667, 0.1667, 0.2312], ["N", 0.3333, 0.5, 0.2312], ["N", 0.5, 0.8333, 0.2312], ["N", 0.5, 0.3333, 0.2312], ["N", 0.6667, 0.6667, 0.2312], ["N", 0.8333, 1.0, 0.2312], ["N", 0.6667, 0.1667, 0.2312], ["N", 0.8333, 0.5, 0.2312], ["N", 0.0, 0.8333, 0.2312], ["N", 1.0, 0.3333, 0.2312], ["H", 0.3333, 1.0, 0.2525], ["H", 0.1667, 0.1667, 0.2525], ["H", 0.3333, 0.5, 0.2525], ["H", 0.5, 0.8333, 0.2525], ["H", 0.6667, 0.6667, 0.2525], ["H", 0.6667, 0.1667, 0.2525], ["H", 0.8333, 0.5, 0.2525], ["H", 0.0, 0.8333, 0.2525], ["H", 1.0, 0.3333, 0.2525], ["O", 0.8785, 0.9677, 0.8017], ["O", 0.0514, 0.9091, 0.8427], ["O", 0.768, 0.8974, 0.6755], ["P", 0.9171, 0.5761, 0.6461], ["La", 0.8609, 0.7743, 0.8734], ["P", 0.1893, 0.3366, 0.9353], ["O", 0.821, 0.1916, 0.6897], ["O", 0.2682, 0.258, 0.7513], ["P", 0.5095, 0.271, 0.6441], ["O", 0.1359, 0.3032, 0.6247], ["O", 0.8721, 0.613, 0.8406], ["O", 0.0442, 0.4071, 0.8294], ["P", 0.1665, 0.8524, 0.6569], ["P", 0.5019, 0.9581, 0.7447], ["O", 0.1875, 0.0858, 0.8037], ["O", 0.1764, 0.575, 0.7302], ["O", 0.872, 0.1694, 0.6269], ["P", 0.2206, 0.7239, 0.7424], ["O", 0.7214, 0.4589, 0.7986], ["O", 0.5359, 0.0357, 0.9653], ["O", 0.6972, 0.8509, 0.9635], ["O", 0.005, 0.9977, 0.9588], ["O", 0.5144, 0.8206, 0.6641], ["O", 0.4737, 0.2381, 0.7314], ["P", 0.1702, 0.972, 0.8225], ["O", 0.502, 0.3908, 0.6617], ["O", 0.3294, 0.4435, 0.9223], ["P", 0.4588, 0.5053, 0.6543], ["P", 0.9572, 0.2018, 0.6962], ["P", 0.0071, 0.1721, 0.6362], ["O", 0.044, 0.6981, 0.6633], ["O", 0.1728, 0.8676, 0.6248], ["O", 0.8219, 0.4762, 0.6673], ["O", 0.1869, 0.3551, 0.9661], ["O", 0.4585, 0.4259, 0.9648], ["O", 0.8535, 0.729, 0.7968], ["P", 0.5222, 0.1551, 0.9515], ["P", 0.1087, 0.6789, 0.8913], ["P", 0.7817, 0.8154, 0.8068], ["O", 0.9706, 0.116, 0.7186], ["O", 0.4455, 0.4438, 0.7163], ["O", 0.7732, 0.7979, 0.9172], ["P", 0.688, 0.8228, 0.7538], ["O", 0.3073, 0.0009, 0.8394], ["La", 0.6902, 0.2998, 0.7052], ["O", 0.7209, 0.7724, 0.8353], ["O", 0.1664, 0.9604, 0.6738], ["O", 0.0685, 0.3488, 0.9224], ["O", 0.0802, 0.5568, 0.8721], ["O", 0.9094, 0.4249, 0.731], ["O", 0.3788, 0.8023, 0.7338], ["O", 0.6688, 0.8231, 0.6258], ["O", 0.3326, 0.4859, 0.6676], ["O", 0.9846, 0.514, 0.6265], ["O", 0.982, 0.6834, 0.8992], ["O", 0.17, 0.6493, 0.9191], ["O", 0.0248, 0.1812, 0.6683], ["P", 0.3166, 0.983, 0.8724], ["O", 0.1613, 0.8525, 0.801], ["O", 0.3945, 0.8758, 0.9205], ["O", 0.0351, 0.5379, 0.9621], ["O", 0.3365, 0.7001, 0.6255], ["O", 0.169, 0.7997, 0.9611], ["O", 0.5343, 0.1391, 0.92], ["O", 0.2792, 0.0668, 0.8896], ["P", 0.4121, 0.3228, 0.7408], ["O", 0.3818, 0.1431, 0.9609], ["P", 0.901, 0.2294, 0.9299], ["P", 0.6522, 0.8061, 0.6576], ["O", 0.0263, 0.9585, 0.906], ["O", 0.5499, 0.4257, 0.9148], ["O", 0.6526, 0.995, 0.9038], ["O", 0.5265, 0.4554, 0.7601], ["O", 0.9832, 0.6015, 0.7947], ["P", 0.5178, 0.9878, 0.9064], ["O", 0.058, 0.3452, 0.7571], ["O", 0.5968, 0.6457, 0.6646], ["O", 0.468, 0.008, 0.8749], ["O", 0.8198, 0.273, 0.9138], ["O", 0.2983, 0.6625, 0.9627], ["P", 0.0218, 0.0458, 0.9283], ["O", 0.4856, 0.9637, 0.6262], ["O", 0.4599, 0.9893, 0.7714], ["O", 0.6349, 0.3463, 0.6239], ["O", 0.5582, 0.0526, 0.7202], ["O", 0.0056, 0.039, 0.6262], ["O", 0.643, 0.2971, 0.962], ["O", 0.1362, 0.7866, 0.736], ["O", 0.2219, 0.8134, 0.8763], ["P", 0.1563, 0.5217, 0.8451], ["O", 0.6529, 0.7635, 0.7847], ["O", 0.547, 0.6378, 0.9374], ["O", 0.067, 0.3626, 0.7038], ["O", 0.3031, 0.8354, 0.6641], ["O", 0.5896, 0.6877, 0.7355], ["P", 0.8387, 0.5839, 0.81], ["O", 0.1696, 0.1911, 0.9279], ["P", 0.1705, 0.6677, 0.9515], ["P", 0.4098, 0.8305, 0.6437], ["P", 0.588, 0.5454, 0.732], ["O", 0.1957, 0.6746, 0.827], ["O", 0.2227, 0.6925, 0.7758], ["P", 0.1381, 0.703, 0.8007], ["O", 0.4662, 0.5133, 0.6223], ["O", 0.837, 0.8858, 0.7473], ["O", 0.2904, 0.5411, 0.8544], ["O", 0.7138, 0.5523, 0.7204], ["O", 0.7694, 0.6663, 0.9609], ["O", 0.5325, 0.188, 0.6656], ["O", 0.6258, 0.9171, 0.75], ["La", 0.0356, 0.1184, 0.7664], ["P", 0.7073, 0.7442, 0.9446], ["O", 0.9132, 0.0953, 0.9211], ["P", 0.4829, 0.4752, 0.9341], ["P", 0.0421, 0.4211, 0.7327], ["O", 0.8869, 0.2151, 0.9619], ["O", 0.856, 0.6493, 0.6277], ["O", 0.374, 0.1926, 0.6266]]}, "definitions": "The barrier for holes is the channel's valence edge less the insulator's, and that for electrons is the insulator's conduction edge less the channel's. By our own rule, the glass's valence edge passes over one filled level for every 20 anions, which in oxides usually puts it 0.2 to 0.7 eV under the highest, and with nitrogen can put it further. Its conduction edge passes over up to as many empty levels that are spread over fewer than ten atoms.", "run_times": ["r²SCAN and HSE06 on the channel's crystal (4 atoms): 11 s on 16 vCPUs (Intel Xeon).", "melt, quench and vibrations of the glass with PET-MAD, 6 runs (109 atoms): 1,582 to 3,627 s each on 4 vCPUs (AMD EPYC).", "r²SCAN relaxation of the glass in the DFT code, 6 runs (109 atoms): 420 to 854 s each on 16 vCPUs (AMD EPYC, Intel Xeon).", "levels of the glass in the DFT code, once with HSE06 and twice with dielectric-dependent PBE0, 6 runs (109 atoms): 390 to 1,161 s each on 16 vCPUs (Intel Xeon).", "melt and quench of the insulator on the channel with PET-MAD, 10 runs (286 atoms): 1,241 to 1,899 s each on 16 vCPUs (AMD EPYC).", "r²SCAN relaxation of the stack in the DFT code, 10 runs (376 atoms): 629 to 1,102 s each on 16 vCPUs (Intel Xeon)."]}